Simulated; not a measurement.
{"formula": "CaIrIn4", "space_group": "Pmma", "property": "surface energy and work function", "of": {"face": "(1 0 0)", "terminations": ["In, with In at 0.57 Å and CaIrIn at 2.18 Å beneath it as cut", "In, with CaIrIn at 1.61 Å beneath it as cut"]}, "method": {"name": "r²SCAN on a slab", "program": "dft", "known_error": "In our r²SCAN tests, work functions were 0.2 eV too low on average and up to 0.7 (37 faces of 16 crystals), and five elements' mean surface energies within 21% of measurement; compounds' are untested."}, "notes": ["The surface stress is rough: in our test on one face of a metal, it went from 0.8 to 1.9 N/m with the mesh and the thickness.", "The cut breaks 21.9 In–In (3.00 to 3.31 Å), 15.6 Ca–In (3.53 to 3.71 Å) and 3.1 Ir–In (2.62 Å) bonds per nm², for the two new faces together.", "The slab's two sides differ, so its energy and stress are their means, and any pair of numbers is in the order of the terminations.", "The slab is bare and stoichiometric. A learned potential (PET-OMat) chose its cut and starting positions, from which r²SCAN relaxed it, with its middle held. A reconstruction may have been missed, and no other thickness was tried.", "The values leave out spin–orbit coupling."], "values": {"mean_surface_energy_J_per_m2": 1.04, "work_function_eV": [4.31, 3.94], "mean_tensile_surface_stress_averaged_over_directions_N_per_m": 0.4, "outer_atoms_move_out_from_slab_middle_A": [{"In": 0.19}, {"In": -0.24}]}, "structure": {"cell": {"a": 8.7, "b": 4.267, "c": 7.494}, "sites": [["Ca", "2e", 0.25, 0, 0.4017], ["Ir", "2e", 0.25, 0, 0.8057], ["In", "2a", 0, 0, 0], ["In", "2f", 0.25, 0.5, 0.0668], ["In", "4j", 0.0652, 0.5, 0.6854]], "relaxed_in": "r²SCAN", "starting_structure": "a calculated one from the Materials Project", "slab": {"atoms": 24, "thickness_A": 17.4, "surface_cell": {"a": 4.27, "b": 7.49, "gamma": 90.0}}}, "ground_state": {"method": "r²SCAN", "program": "dft", "energy_above_hull_meV_per_atom": 0, "magnetic_order": "none"}, "notes_on_the_results": {"notes": ["Another cut of this face gives 1.03 J/m²."]}, "run_times": {"this_property": ["The learned potential PET-OMat, first guess at the structure, which DFT may not use (12 atoms): 11 s on 4 vCPUs (AMD EPYC).", "The learned potential PET-OMat, screening and relaxations of candidate slabs, 3 runs (at most 112 atoms): from 57 s (1 face) to 6.0 min (13 faces) on 16 vCPUs (AMD EPYC), summing to 8.0 min.", "r²SCAN relaxation in a fixed cell, 4 runs (cell with vacuum): from 25 s (24 atoms, 45 k-points, 4 steps) to 84 s (48 atoms, 27 k-points, 7 steps) on 16 vCPUs (AMD EPYC), summing to 4.1 min.", "r²SCAN single point, 8 runs: from 16 s (12 atoms, 819 k-points) to 2.0 min (48 atoms, 35 k-points, cell with vacuum) on 16 vCPUs (AMD EPYC), summing to 7.3 min.", "Together these used 5.2 vCPU-hours.", "These runs were for 4 cuts of its faces together."]}}